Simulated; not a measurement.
{"formula": "Sr4InAl", "space_group": "P-1", "property": "orbital make-up of the electronic states", "method": {"name": "r²SCAN, with Löwdin's projections of the states", "program": "our DFT code", "known_error": "In our tests on 61 crystals, our DFT code and VASP agreed within 0.05 eV on a centre and 1 point on a share nine times in ten, but another choice of orbitals often changes a share by 10 to 60% of itself, and typically moves a centre by 0.1 eV, or by 0.3 for an early metal's d and 0.7 for a metal's p."}, "notes": ["Our DFT code projects the states on free atoms' orbitals, made orthogonal by Löwdin's method, and our own script averages over energy, so counts and shares are approximate.", "A shell's centre is the mean energy of the middle 80% of its filled states, over all its element's atoms, and its marks are the means around their 10% and 90% points. Its count includes its share of the bonds, so a formally empty shell has one too.", "Energies are from the Fermi level, and states are counted down to −17 eV. A shell may have gaps between its marks, so its centre is a mean and needn't be a level. Weight in a distant band can pull a mark far out, and the centre too.", "Densities of states are of both spins, and are converged to about 5%, except beside narrow peaks and in dips. Those at the Fermi level are averaged over about 0.1 eV, so beside a steep edge they take in its tail.", "The rest of the states lies in shells that aren't named, such as most elements' outer s, or in no orbital, as between the atoms. Most metals' empty p shells aren't projected on, so their neighbours' counts and shares take in part of that weight.", "The empty d shell of Sr is projected on for the shares, and not for the counts.", "The d shell of Sr is wide enough to take in part of the neighbours' states, so its weight at the Fermi level can be too high.", "These states are calculated without spin–orbit coupling, which would split In 5p."], "caution": "The crystal's structure or ground state is in some doubt; see the notes after the results.", "values": {"filled_shells": {"In 5s": {"electrons_per_atom": 1.7, "centre_eV": -5.02, "lower_mark_eV": -5.3, "upper_mark_eV": -3.3}, "In 5p": {"electrons_per_atom": 3.6, "centre_eV": -0.79, "lower_mark_eV": -1.9, "upper_mark_eV": -0.2}, "Al 3p": {"electrons_per_atom": 3.2, "centre_eV": -1.12, "lower_mark_eV": -3.0, "upper_mark_eV": -0.2}}, "states_at_the_fermi_level_per_eV_per_atom": 0.42, "mean_states_per_eV_per_atom_in_ranges_from_the_fermi_level": {"−1.5 to 0 eV": 0.79, "−0.3 to 0 eV": 0.97, "0 to 0.3 eV": 0.52, "0 to 1.5 eV": 0.85}, "shares_at_the_fermi_level_percent": {"Sr 4d": 45, "In 5p": 23, "Al 3p": 23, "the rest": 9}, "states_at_the_fermi_level_per_eV_per_atom_of_its_element": {"Sr 4d": 0.28, "In 5s": 0.009, "In 5p": 0.59, "Al 3p": 0.56}}, "structure": {"cell": {"a": 7.097, "b": 8.942, "c": 9.368, "alpha": 113.96, "beta": 101.83, "gamma": 102.89}, "sites": [["Sr", "2i", 0.03, 0.3572, 0.2587], ["Sr", "2i", 0.201, 0.8701, 0.3268], ["Sr", "2i", 0.3938, 0.3988, 0.672], ["Sr", "2i", 0.3985, 0.165, 0.9468], ["In", "2i", 0.4064, 0.7771, 0.6446], ["Al", "2i", 0.1791, 0.4868, 0.9927]], "relaxed_in": "r²SCAN", "starting_structure": "a calculated one from the Alexandria database"}, "ground_state": {"method": "r²SCAN", "program": "our DFT code", "energy_above_hull_meV_per_atom": 59, "magnetic_order": "antiferromagnetic"}, "notes_on_the_results": {"notes": ["Within 1.5 eV of the Fermi level the density of states, per eV and atom and averaged over about 0.1 eV, is highest (1.24) at the upper end of that range. Within 1.5 eV of the Fermi level it is lowest (0.35) at −1.45 eV.", "The remaining notes are on the crystal's structure and ground state.", "The crystal's relaxation began in space group C2/c with 12 atoms in the primitive cell, and didn't keep that symmetry.", "DFT often gives a metal weak moments that the real one lacks, so this one's may not be real.", "Against the structure on which the magnetic orders were first compared, the lowest one's relaxation strains the crystal by up to 5.0% and shifts atoms by up to 0.45 Å."]}, "run_times": {"this_property": ["Our DFT code, r²SCAN single point with density of states, 2 runs (24 atoms, 60 k-points, 320-point k-mesh for the density of states, spin-polarised): 7.1 to 7.2 min each on 16 vCPUs.", "Of these, the runs added for the analysis of the shells (methods run: r²SCAN) used 1.9 vCPU-hours.", "Of these, the runs added for the analysis of the Fermi level (methods run: r²SCAN) used 1.9 vCPU-hours.", "A calculation may also rest on runs that weren't added for it."]}}